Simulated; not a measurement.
{"formula": "ZrW4O12", "space_group": "I4/mmm", "property": "band gap", "method": {"name": "HSE06, without phonons or spin–orbit coupling", "program": "dft", "known_error": "In our tests HSE06 left no gap in two magnets that are measured to have one of about 1 eV or more."}, "notes": ["The calculation keeps the crystal's symmetry, so it could miss a gap that needs orbitals or charges to order, or atoms to pair.", "Spin–orbit coupling, which is left out, can open a gap in a partly filled 4d or 5d shell.", "An atomic sphere holds only a third to three quarters of a 4d or 5d ion's spin.", "The remaining notes are on the crystal's structure and ground state.", "The gap in r²SCAN+U may be too narrow, but a U on Mo or W can also open a gap in a crystal that is really a metal.", "The magnetic orders were compared without spin–orbit coupling, which is strong on W, and can change which is lowest.", "r²SCAN+U can choose the wrong magnetic order, or give one to a crystal that really has none.", "A U can give moments to a compound with one d electron that really has none, as it does the metal SrVO₃, and VO₂, whose ions really pair."], "caution": "Some of these results are doubtful; see the notes after them.", "values": {"band_gap_eV": 0.0, "sizes_of_the_largest_moments_within_atomic_spheres_μB": {"W": 0.36}}, "structure": {"cell": {"a": 7.705, "c": 7.277}, "sites": [["Zr", "2a", 0, 0, 0], ["W", "8f", 0.25, 0.25, 0.25], ["O", "8h", 0.3014, 0.3014, 0], ["O", "16n", 0, 0.2339, 0.1809]], "relaxed_in": "r²SCAN+U (U = 3 eV on W)", "starting_structure": "a calculated one from the Alexandria database"}, "ground_state": {"method": "r²SCAN+U", "program": "dft", "energy_above_hull_meV_per_atom": 111, "band_gap_eV": 0.41, "band_gap_with_spin_orbit_eV": 0.23, "magnetic_order": "antiferromagnetic"}, "notes_on_the_results": {"notes": ["The valence and conduction bands overlap, by at least 0.56 eV.", "HSE06's state is the lower of two that were found with the d or f orbitals filled differently, by 15 meV per atom.", "HSE06's run for the gap ends with other moments than the ground state's: the net moment per formula unit goes from 0.00 to 0.44 μB.", "The remaining notes are on the crystal's structure and ground state.", "The ground state's band edges weren't searched for again with spin–orbit coupling, so its gap with that may be too wide."]}, "run_times": {"this_property": ["HSE06 single point with band energies (34 atoms, 3×3×3 k-mesh, bands at 8 k-points, spin-polarised): 2.9 min on 16 vCPUs (Intel Xeon 6975P-C).", "HSE06 single point with band energies (34 atoms, 3×3×3 k-mesh, bands at 8 k-points, spin-polarised): 2.1 min on 32 vCPUs (AMD EPYC).", "PBEsol+U single point, 2 runs (34 atoms, 8 k-points, spin-polarised): 12 to 15 s each on 4 vCPUs (AMD EPYC).", "PBEsol+U search for the lowest filling of the orbitals (34 atoms, 8 k-points, spin-polarised, light settings): 2.5 min on 4 vCPUs (Intel Xeon 6975P-C).", "Together these used 2.1 vCPU-hours."]}}